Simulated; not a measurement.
{"formula": "CsMnHP3O10", "space_group": "C2", "property": "surface energy and band edges", "of": {"face": "(1 1 0)", "terminations": ["O, with MnO2 at 0.27 Å beneath it as cut", "O, with Cs at 0.12 Å beneath it as cut"]}, "method": {"name": "r²SCAN+U (U = 1.7 eV on Mn) on a slab", "program": "dft"}, "notes": ["The cut breaks 15.3 Cs–O (3.25 to 3.88 Å) and 2.5 Mn–O (1.93 Å) bonds per nm², for the two new faces together.", "The slab's two sides differ, so its energy and stress are their means, and any pair of numbers is in the order of the terminations.", "The slab is bare and stoichiometric. A learned potential (PET-OMat) chose its cut and starting positions, from which r²SCAN+U relaxed it, with its middle held.", "The remaining notes are on the crystal's structure and ground state.", "In our tests on oxides, the gap in r²SCAN with a U missed measured ones by 0.5 eV on average, and was about as often too wide as too narrow.", "r²SCAN+U can choose the wrong magnetic order, or give one to a crystal that really has none."], "caution": "Some of these results are doubtful; see the notes after them.", "structure": {"cell": {"a": 8.998, "b": 8.678, "c": 6.55, "beta": 113.43}, "sites": [["Cs", "2a", 0, 0, 0], ["Mn", "2b", 0, 0.6671, 0.5], ["H", "2b", 0, 0.2516, 0.5], ["P", "2a", 0, 0.5675, 0], ["P", "4c", 0.177, 0.3836, 0.3931], ["O", "4c", 0.0532, 0.2563, 0.359], ["O", "4c", 0.0653, 0.6553, 0.8584], ["O", "4c", 0.1414, 0.4526, 0.1493], ["O", "4c", 0.1492, 0.8314, 0.5204], ["O", "4c", 0.1634, 0.5139, 0.5408]], "relaxed_in": "r²SCAN+U (U = 1.7 eV on Mn)", "starting_structure": "a measured one from the Crystallography Open Database", "slab": {"atoms": 96, "thickness_A": 17.9, "surface_cell": {"a": 6.25, "b": 12.8, "gamma": 78.7}}}, "values": {"mean_surface_energy_J_per_m2": null, "ionisation_energy_eV": null, "electron_affinity_eV": null}, "ground_state": {"method": "r²SCAN+U", "program": "dft", "energy_above_hull_meV_per_atom": 0, "magnetic_order": "antiferromagnetic"}, "notes_on_the_results": {"notes": ["The slab, or the cell that it's set against, may not have kept the crystal's state of spins and orbitals, since the slab has under a quarter of that cell's gap. So its figures are unreliable, and none is given as a value.", "In the slab's middle, the orbitals that have a U started from the crystal's own filling. Near its faces they went on from a thinner slab's, which had started from that too. The free atoms were slightly shaken. Some or all of the outer Mn ions ended in another filling than the crystal's. The outer ions' other fillings weren't searched, and one may lie lower."], "on_the_method": {"known_error": "None applies, since it gives no value."}}, "run_times": {"this_property": ["The learned potential PET-OMat, first guess at the structure, which DFT may not use (32 atoms): 13 s on 4 vCPUs (AMD EPYC).", "The learned potential PET-OMat, screening and relaxations of candidate slabs, 5 runs: from 3.1 min (at most 96 atoms, 1 face) to 11 min (at most 96 atoms, 9 faces) on 16 vCPUs, summing to 32 min.", "r²SCAN+U single point, 18 runs (spin-polarised): from 14 s (32 atoms, 36 k-points) to 12 min (96 atoms, 45 k-points, cell with vacuum) on 16 vCPUs, summing to 67 min.", "r²SCAN+U single point (160 atoms, 35 k-points, spin-polarised, cell with vacuum): 14 min on 32 vCPUs (AMD EPYC).", "r²SCAN+U relaxation in a fixed cell, 8 runs (spin-polarised): from 57 s (32 atoms, 36 k-points, 8 steps) to 12 min (96 atoms, 18 k-points, cell with vacuum, 9 steps) on 16 vCPUs (AMD EPYC), summing to 34 min.", "r²SCAN+U single point with band energies, 3 runs (spin-polarised): from 13 s (32 atoms, 18 k-points, bands at 1 k-point) to 12 min (96 atoms, 45 k-points, bands at 17 k-points, cell with vacuum) on 16 vCPUs (AMD EPYC), summing to 21 min.", "HSE06 single point with band energies (32 atoms, 18 k-points, bands at 2 k-points, spin-polarised): 55 s on 16 vCPUs (AMD EPYC).", "HSE06 single point, unfinished (64 atoms, 8 k-points, spin-polarised, cell with vacuum): 13 h on 16 vCPUs (Intel Xeon).", "HSE06 single point (96 atoms, 2 k-points, spin-polarised, cell with vacuum): 30 min on 32 vCPUs (AMD EPYC).", "Together these used 265 vCPU-hours.", "These runs were for 4 cuts of its faces together."]}}